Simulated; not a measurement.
{"formula": "La2Mg4RhPt", "space_group": "Amm2", "property": "optical response and colour of a metal", "method": {"name": "r²SCAN", "program": "dft", "known_error": "In our tests on 21 metals, its reflectance near 633 nm missed the measured one by 4 percentage points in the median, but by 19 to 28 in copper, TiN and AuAl₂, and in an earlier test by 38 in VN."}, "notes": ["The spectrum is that of independent particles, without local fields or spin–orbit coupling. The free electrons' damping isn't calculated, but taken as 0.1 eV. The transitions between bands are smeared by 0.1 eV, and their lifetimes, which would smooth peaks and dips, are left out.", "A reflectance is a flat surface's at normal incidence, and the colour is that of its mirror reflection in daylight. They and ε are means over polarisations. The film is free-standing and has that mean ε, and the sunlight is AM1.5G. The sphere is far smaller than the wavelength, and a value for a range is a mean over photon energy. The dip is the lowest clear local minimum from 390 to 750 nm, and its place is only rough.", "r²SCAN misplaces the f levels of La, so the transitions from or to them are unreliable.", "The lowest plasmon is taken as the first energy at which ε₁ rises through zero with an ε₂ under 2, or under 5 if that zero is sharp. The strongest peak of energy loss can lie far higher. Over 8 eV ε₁ often grazes zero, so the plasmon can be many eV wide, and another zero could have counted. Its energy hasn't been tested against measurement."], "structure": {"cell": {"a": 8.298, "b": 4.321, "c": 10.366}, "sites": [["La", "2a", 0, 0, 0], ["La", "2b", 0.5, 0, 0.1158], ["Mg", "4c", 0.1934, 0, 0.7127], ["Mg", "4c", 0.3025, 0, 0.3971], ["Rh", "2a", 0, 0, 0.2658], ["Pt", "2b", 0.5, 0, 0.8305]], "relaxed_in": "r²SCAN", "starting_structure": "a calculated one from the Open Quantum Materials Database"}, "values": {"unscreened_plasma_energy_of_free_electrons_eV": 3.26, "least_unscreened_plasma_energy_over_polarisations_eV": 2.35, "polarisation_of_plasmon_and_onset": "along b", "lowest_plasmon_eV": 11.37, "interband_onset_eV": null, "reflectance_percent": {"450 nm": 55, "550 nm": 58, "633 nm": 55, "650 nm": 54}, "permittivity_at_633_nm": {"ε1": -0.1, "ε2": 21}, "dip_in_reflectance": {"wavelength_nm": 660, "reflectance_percent": 54}, "interband_ε2": {"0.5 eV": 61, "0.75 eV": 43, "1 eV": 29, "1.25 eV": 22, "1.5 eV": 22, "2 eV": 21, "3 eV": 10, "5 eV": 4.9}, "plasmonic_quality_−ε1/ε2_at_633_nm": 0.01, "colour_CIELAB": {"L*": 80, "a*": -2, "b*": 2, "C*": 3}, "sunlight_absorbed_by_an_opaque_piece_percent": 41, "daylight_through_a_10_nm_film_percent": 24, "width_of_hyperbolic_range_eV": 0.0, "absorption_of_a_small_sphere_in_water_um2_per_um3": {"400 to 700 nm": 19, "700 to 1350 nm": 6.2}, "mean_interband_ε2_from_800_to_2500_nm": 33}, "ground_state": {"method": "r²SCAN", "program": "dft", "energy_above_hull_meV_per_atom": 0, "magnetic_order": "none"}, "notes_on_the_results": {"notes": ["The free electrons' plasma energy is 3.26 eV (3.3 along a, 4.0 along b and 2.3 along c). The plasmon is given for light polarised along b, where the crystal conducts best. With the transitions between bands, the lowest plasmon lies at 11.37 eV, where that polarisation's ε₁ rises through zero and ε₂, with the free electrons' part, is 0.87.", "For light polarised along b, the ε₂ of the transitions between bands is already over 1 at 0.3 eV, the lowest energy that is looked at, so no onset is given. A clear window, in which it stays under 1 just above the plasmon, is looked for only where the plasmon lies under 5 eV.", "At 633 nm, by axis, ε is 0.14 + 16i along a, −4.5 + 19i along b and 4.0 + 27i along c. Depending on the polarisation, it reflects 50% along a, 58% along b and 56% along c, a contrast of 8 points.", "The absorption of a small sphere of it in water has no strong, clear peak between 0.5 and 5 eV, but rises to 100 μm² per μm³ by 5 eV. The sphere's plasmon needs ε₁ near −3.5 and a small ε₂.", "From 0.38 eV to 2.08 eV, ε₁ is negative for one polarisation and positive for another. But to count as hyperbolic it has to be larger in size than ε₂ in both, and no such range is 0.05 eV wide. Within that stretch it comes nearest at 1.32 eV, where ε is −9.1 + 20i along a, −5.5 + 21i along b and 9.8 + 25i along c."]}, "run_times": {"this_property": ["r²SCAN single point with independent-particle optics (8 atoms, 400 k-points, 200-point k-mesh for the optics, 137 bands, k·p interpolation between the k-points): 2.0 min on 4 vCPUs (AMD EPYC)."]}}